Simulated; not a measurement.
{"formula": "Ba8HfTi7O24", "space_group": "I4mm", "property": "refractive index and optical absorption", "method": {"name": "r²SCAN by independent particles, moved to HSE06's gap, without excitons, local fields, phonons or spin–orbit coupling", "program": "dft", "known_error": "In our tests on 54 crystals with direct gaps over 1.2 eV, it missed the refractive index measured below the gap by 3% on average, while Abbe numbers were about a quarter too high, and absorption near the edge was often only half the measured."}, "notes": ["But for a few atoms, the crystal's cell is nearly 8 copies of a smaller one. The smaller cell's bands and phonon branches are folded into this one's zone, so a gap may be direct, or a state or mode lie at Γ, only by that folding.", "The onsets share the error of HSE06's gap. In our tests on 25 oxides of early transition metals to which it gave 2 to 4 eV, HSE06 missed the measured gap, mostly an edge of absorption, by 0.4 eV on average, and was usually too wide.", "The remaining notes are on the crystal's structure and ground state.", "The gap in r²SCAN is typically 20 to 30% too narrow, by our tests."], "values": {"refractive_index_at_long_wavelengths": 2.21, "electronic_permittivity": 4.88, "refractive_index_at_589_nm": 2.28, "refractive_index_at_589_nm_by_polarisation": {"across c": 2.3, "along c": 2.25}, "birefringence_at_long_wavelengths": 0.037, "birefringence_at_589_nm": 0.054, "abbe_number": 22, "onset_of_direct_absorption_at_1_per_μm_eV": 3.76, "onset_above_band_gap_eV": 0.41, "onset_of_direct_absorption_at_10_per_μm_eV": 4.31, "direct_absorption_at_589_nm_per_μm": 0, "efficiency_of_an_ideal_solar_cell_0.5_μm_thick_by_direct_absorption_percent": 0.3}, "structure": {"cell": {"a": 8.004, "c": 16.408}, "sites": [["Ba", "8c", 0.2456, 0.2456, 0], ["Ba", "8c", 0.2483, 0.2483, 0.2525], ["Hf", "2a", 0, 0, 0.6262], ["Ti", "2a", 0, 0, 0.1311], ["Ti", "2a", 0, 0, 0.3797], ["Ti", "2a", 0, 0, 0.877], ["Ti", "4b", 0, 0.5, 0.1319], ["Ti", "4b", 0, 0.5, 0.3809], ["O", "2a", 0, 0, 0.2435], ["O", "2a", 0, 0, 0.4927], ["O", "2a", 0, 0, 0.7496], ["O", "2a", 0, 0, 0.9913], ["O", "4b", 0, 0.5, 0.2432], ["O", "4b", 0, 0.5, 0.4914], ["O", "8d", 0.2488, 0, 0.3715], ["O", "8d", 0.2488, 0, 0.1221], ["O", "8d", 0.2513, 0, 0.8718], ["O", "8d", 0.2582, 0, 0.6202]], "relaxed_in": "r²SCAN", "starting_structure": "an ordered model of a disordered alloy, made by putting other elements into a structure from the Materials Project or the Crystallography Open Database and relaxing it with the learned potential PET-OMat"}, "ground_state": {"method": "r²SCAN", "program": "dft", "energy_above_hull_meV_per_atom": 6, "magnetic_order": "none"}, "notes_on_the_results": {"notes": ["Every transition is moved up by 1.09 eV, which makes the least direct gap 3.34 eV, as in HSE06. That is also its band gap.", "The transition across r²SCAN's least direct gap, at Γ, is forbidden or nearly so: its Kane energy 2|p|²/m is under 0.01 eV. The first transition at that point whose mean Kane energy is 1 eV or more lies 0.40 eV higher.", "Direct absorption that is under 1 per μm, but can still matter in a thick piece, begins at the least direct gap of 3.34 eV.", "Some polarisation reaches 1 per μm at 3.75 eV, and at 4.24 eV all of them do, a spread of 0.49 eV. By axis, it is first reached at 3.75 eV across c and 4.24 eV along c.", "Up to 10 eV, the mean ε₂, smoothed, has peaks of 7.6 at 5.6 eV and 4.6 at 8.6 eV."]}, "run_times": {"this_property": ["HSE06 single point with band energies (40 atoms, 16 k-points, bands at 2 k-points): 67 s on 16 vCPUs (AMD EPYC).", "r²SCAN single point with independent-particle optics (40 atoms, 32 k-points, 195 empty bands): 12 min on 16 vCPUs (AMD EPYC).", "r²SCAN single point with independent-particle optics (40 atoms, 32 k-points, 1 k-point for the optics, 136 empty bands): 3.0 min on 4 vCPUs (Intel Xeon).", "Together these used 3.7 vCPU-hours."]}}